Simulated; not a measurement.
{"formula": "Ag6W3O8(TeO3)4", "space_group": "C2/c", "property": "point defect", "of": {"defect": "N on O's site", "site": ["O", "8f", 0.2278, 0.4119, 0.4474]}, "method": {"name": "r²SCAN supercell at one k-point, searched from several starting structures in PBEsol, corrected for its size, and set against HSE06's band edges", "program": "VASP 6.6.1, with our DFT code for the band edges and the permittivity, and pydefect 0.10.1 for the correction", "known_error": "Twenty-four acceptors' levels were 0.26 eV from measured ones on average, and mostly too deep, and localised holes were up to 0.8 eV too deep; formation energies were 0.5 eV off for Schottky and Frenkel pairs, nearly all in halides, and a like calculation of neutral oxygen vacancies was 0.8 eV off."}, "notes": ["Only the nearest neighbours are listed, so longer bonds may be left out. In such a compound of W, HSE06's gap may be too wide as well as too narrow, and the levels' depths err with it. The edges' error also passes into the formation energies of charged states, and of those with a shallow or localised carrier.", "The remaining notes are on the crystal's structure and ground state.", "r²SCAN puts Cu's and Ag's filled d levels too high, so such a compound's gap is typically 0.8 to 1.5 eV too narrow, and can close.", "With spin–orbit coupling a gap in r²SCAN is usually too narrow, so it needn't be nearer the real one than the gap without."], "caution": "Some of these results are doubtful; see the notes after them.", "structure": {"cell": {"a": 29.822, "b": 6.733, "c": 9.532, "beta": 91.77}, "sites": [["Ag", "8f", 0.0289, 0.1014, 0.4054], ["Ag", "8f", 0.1062, 0.15, 0.7025], ["Ag", "8f", 0.1846, 0.1819, 0.9814], ["W", "4e", 0, 0.5645, 0.25], ["W", "8f", 0.1648, 0.3074, 0.344], ["Te", "8f", 0.08, 0.3584, 0.037], ["Te", "8f", 0.2293, 0.3687, 0.6455], ["O", "8f", 0.0296, 0.3053, 0.1482], ["O", "8f", 0.0329, 0.2726, 0.6518], ["O", "8f", 0.0463, 0.4968, 0.8893], ["O", "8f", 0.0828, 0.1156, 0.9465], ["O", "8f", 0.1248, 0.1861, 0.2304], ["O", "8f", 0.1473, 0.4392, 0.8369], ["O", "8f", 0.1499, 0.2374, 0.5163], ["O", "8f", 0.2075, 0.367, 0.1743], ["O", "8f", 0.2091, 0.0567, 0.336], ["O", "8f", 0.2278, 0.4119, 0.4474]], "relaxed_in": "r²SCAN", "starting_structure": "a measured one from the Crystallography Open Database"}, "values": {"host_band_gap_eV": 3.89, "stable_charges": [1, 0, -1], "transition_levels": [{"charges": "+1/0", "above_valence_band_eV": null, "below_conduction_band_eV": null}, {"charges": "0/-1", "above_valence_band_eV": 0.95, "below_conduction_band_eV": 2.93, "kind": "hole localised at the defect"}], "formation_energy_with_fermi_level_at_valence_band_top_eV": {"+1": 4.24, "0": 4.47, "-1": 5.43}, "formation_energy_with_fermi_level_in_mid_gap_eV": 3.48, "growth_for_these_energies": {"chemical_potentials_from_elements_at_0_K_eV": {"N": -1.03, "O": -0.81}, "in_equilibrium_with": ["the phases into which the crystal would decompose, in its place", "N₂ gas at 1000 K and 1 bar", "solid WO₃ from the Materials Project", "solid Ag₁₃O₆Te (structure by analogy)", "solid AgTeO₃ from the Materials Project", "solid Ag₂WTe₄O₁₂ (structure by analogy)"]}, "unpaired_electrons": {"+1": 0, "0": 1, "-1": 0}, "capture_of_a_carrier": {"charge_before": 0, "captures": "electron", "zero_phonon_line_eV": 2.93, "relaxation_energy_eV": 0.73, "mean_phonon_energy_meV": 57, "huang_rhys_factor": null, "classical_barrier_to_nonradiative_capture_eV": 1.68, "emission_peak_if_radiative_eV": 2.21, "emission_width_at_300_K_eV": 0.53}}, "ground_state": {"method": "r²SCAN", "program": "our DFT code", "energy_above_hull_meV_per_atom": 10, "magnetic_order": "none"}, "notes_on_the_results": {"notes": ["Charges from +1 to −1 were calculated, in a supercell of 132 atoms whose images lie 11.7 Å apart. There, at one mean-value k-point, away from Γ, VASP relaxed eleven defect structures with PBEsol, and then, with r²SCAN, the best at each charge that the defect held. A relaxation stops, often at its first step in the second functional, once it is predicted to gain under 4 meV more in the first or 8 meV in the second, and that gain is counted. One that runs out of steps may have up to 50 meV left. The size correction (after Kumagai and Oba) uses a static permittivity of 17 to 28 by axis. Of three sites it is on the one that is lowest at a charge of −1, by 0.13 and 0.30 eV in PBEsol. Its other charges were started only there, and on another site its levels may differ. Of the ten sites that O has, only three were calculated.", "Aligned by the mean electrostatic potential, HSE06's valence-band top lies 0.78 eV below r²SCAN's, and its conduction-band bottom 0.37 eV above r²SCAN's, whose gap is 2.73 eV with the supercell's settings. These values leave out spin–orbit coupling, which narrows the ground state's gap by 0.11 eV. Unless it is said below, a deep level stays put while those edges move, so its depth changes by that edge's shift.", "The level (+1/0) isn't settled, since if the localised hole comes out too deep, it comes out too near the valence band. The crossing (+1/−1) doesn't depend on that, and lies 0.60 eV above the valence-band top. At the level (0/−1) the hole is localised on a single Ag (one with 5 O neighbours). Its energy is taken from the orbital that it empties, in the distorted cell with that orbital filled, since r²SCAN would spread it out, and moves with the valence-band top from r²SCAN to HSE06.", "At a charge of −1, it has 2 Te at 1.96 to 2.24 Å and 1 W at 2.15 Å, where O had 1 Te at 1.91 Å and 1 W at 2.21 Å, and one Ag atom has moved 0.9 Å towards the defect's site. At a charge of +1, it has 1 O at 1.52 Å, 1 Te at 2.03 Å and 1 W at 2.09 Å, where O had 1 Te at 1.91 Å and 1 W at 2.21 Å, and lies 0.5 Å off the site, and 2 O atoms have moved 0.6 to 0.7 Å off their sites. At a charge of 0 the defect has the localised hole. 64% of its orbital is on one Ag, with 8% on one O nearby. The Ag's 5 bonds to O, of 2.33 to 2.62 Å, change by between −0.35 and +0.22 Å. The Ag moves 0.40 Å relative to those neighbours.", "By these energies the crystal can't form from O₂ at 1000 K and 1 bar (−1.10 eV for O), so, of the growths that its competing phases allow, the one that needs the least of that gas is taken, whether or not it is the best. These energies put the crystal 10 meV per atom above its competing phases of other formulas, which is within the functional's error, so it is taken as level with them, which narrows the chemical potentials' range or fixes them.", "At a charge of 0 the defect can capture an electron from the conduction-band bottom, which frees 2.93 eV. The atoms then move, by 7.5 amu^½ Å in mass-weighted distance, and give 0.73 eV to phonons, so the emission peaks at 2.21 eV. Of that relaxation, 0.20 eV is the correction for the cell's size, mostly for the ions' polarisation beyond it. The motion and its forces are only those within the cell. By the forces that set off that motion, the phonons' mean energy is 57 meV, and so the Huang–Rhys factor is 13. That makes the band 0.48 eV wide at half its height in the cold, and 0.53 eV at 300 K. The two states' parabolas cross 1.7 eV up, which is the classical barrier to capture without light. Any error in HSE06's gap passes into these energies. Stiff modes rule the phonons' mean energy, and far softer ones the atoms' motion, so that Huang–Rhys factor can't be trusted. The electron is taken from its band's edge, though by this method it first traps itself in this crystal, by 0.75 eV, which would lower the zero-phonon line by as much. In our tests in GaN, this method's emission peaks were 0.15 to 0.9 eV too low.", "By this method a hole also traps itself in the perfect crystal, by 0.73 eV, so no more than the rest of its depth binds it to the defect.", "These numbers aren't settled, and are only for information. Counted from the valence-band top, the runs put the level (+1/0) at 0.23 eV.", "The remaining notes are on the crystal's structure and ground state.", "The ground state's band edges weren't searched for again with spin–orbit coupling, so its gap with that may be too wide."]}, "run_times": {"this_property": ["Our DFT code, r²SCAN single point (66 atoms, 15 k-points): 19 s on 16 vCPUs (AMD EPYC).", "Our DFT code, HSE06 single point with band energies (66 atoms, 6 k-points, bands at 5 k-points): 8.6 min on 32 vCPUs (AMD EPYC).", "Our DFT code, r²SCAN single point with band energies (66 atoms, 25 k-points, bands at 4 k-points): 22 s on 16 vCPUs (AMD EPYC).", "Our DFT code, r²SCAN DFPT Γ-point phonons, permittivity and Born charges with their ground state (66 atoms, 25 k-points, further k-points of its own for the field's response): 34 min on 16 vCPUs (AMD EPYC).", "pydefect, finite-size charge corrections, 17 runs: 2 to 8 s each on 4 vCPUs (AMD EPYC), summing to 61 s.", "Its runs, timed or not, include those on the perfect crystal, and any on an element, but not those behind its hull of competing phases."]}}